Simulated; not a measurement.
{"formula": "InCm2SbO7", "space_group": "Imma", "property": "relaxed structure and formation energy", "method": {"name": "r²SCAN", "program": "dft", "known_error": "On compounds of Pa to Cm in our tests, with or without rVV10, it missed over 50 measured formation enthalpies by 0.07 to 0.08 eV per atom and 147 volumes by 2.2% on average."}, "notes": ["DFT took every step of the relaxation. No distortion of lower symmetry was looked for, except any that an order of spins or orbitals brings, so the crystal may be unstable against one.", "The values with spin–orbit coupling rest on a further run, with no atom moved and the spins started along c. All the others leave it out. With Pa to Cm we haven't tested the coupling's effect on the formation energy against measurement, and it can differ much between functionals and between programs.", "The hull is built from a list of measured and predicted phases of these elements, in the same method. Most of those were relaxed by a learned potential and then loosely by DFT, which in a few left the potential's cell as it was.", "In our tests the cohesive energies of Th to Cm missed by up to 1 eV per atom.", "The density takes Cm's mass number as 247.", "A label such as Cm1 counts that element's sites, in the structure's order.", "Our list of phases has no other structure of this formula, so none was compared.", "Nearly all the compounds of Cm from which the hull is built are copies of like elements' compounds, so a missing competing phase is likelier than usual.", "Curium has no stable isotope, so this crystal is radioactive.", "The gap of an oxide of Zn, Cd, In or tetravalent Sn in r²SCAN is often half the real one.", "With spin–orbit coupling a gap in r²SCAN is usually too narrow, so it needn't be nearer the real one than the gap without.", "r²SCAN can choose the wrong magnetic order, or give one to a crystal that really has none."], "structure": {"cell": {"a": 7.428, "b": 7.583, "c": 10.604}, "sites": [["In", "4c", 0.25, 0.25, 0.25], ["Cm", "4a", 0, 0, 0], ["Cm", "4d", 0.25, 0.25, 0.75], ["Sb", "4b", 0, 0, 0.5], ["O", "4e", 0, 0.25, 0.1504], ["O", "4e", 0, 0.25, 0.5649], ["O", "4e", 0, 0.25, 0.8724], ["O", "16j", 0.1967, 0.0277, 0.376]], "relaxed_in": "r²SCAN", "before_relaxation": {"source": "a guess, made by putting other elements into another crystal's structure, with its cell estimated from like compounds, by learned potentials and a fit to DFT's volumes", "space_group": "Imma", "cell": {"a": 7.411, "b": 7.582, "c": 10.584}, "sites": [["In", "4c", 0.25, 0.25, 0.25], ["Cm", "4a", 0, 0, 0], ["Cm", "4d", 0.25, 0.25, 0.75], ["Sb", "4b", 0, 0, 0.5], ["O", "4e", 0, 0.25, 0.1485], ["O", "4e", 0, 0.25, 0.5676], ["O", "4e", 0, 0.25, 0.8725], ["O", "16j", 0.1997, 0.0251, 0.3756]]}}, "values": {"formation_energy_eV_per_atom": -2.623, "energy_above_hull_meV_per_atom": 0, "cohesive_energy_eV_per_atom": 5.57, "band_gap_eV": 2.07, "gap_is_direct": false, "least_direct_gap_eV": 2.17, "density_g_per_cm3": 9.37, "volume_Å3_per_atom": 13.58, "magnetic_order": "ferrimagnetic", "kind_of_order_is_decided_in_this_method": true, "net_moment_μB_per_formula_unit": 0.0, "formation_energy_with_spin_orbit_eV_per_atom": -2.603, "band_gap_with_spin_orbit_eV": 1.77, "dimensions_of_bonding": 3, "is_polar": false, "nearest_neighbours_Å": {"Sb–O": 1.98, "In–O": 2.14, "Cm–O": 2.27}, "neighbours": {"In": "6 O (2 at 2.14 and 4 at 2.19 Å) [InO₆ octahedron, angles 79 to 101°]", "Cm1 and Cm2": "8 O at 2.27 to 2.70 Å", "Sb": "6 O (4 at 1.98 and 2 at 2.02 Å) [SbO₆ octahedron, angles 83 to 97°]", "O1": "2 In at 2.14 Å (121° apart) and 2 Cm at 2.48 Å", "O2": "2 Sb at 2.02 Å (140° apart) and 2 Cm at 2.70 Å", "O3": "4 Cm (2 at 2.27 and 2 at 2.33 Å)", "O4": "1 Sb at 1.98 Å, 1 In at 2.19 Å (Sb–O–In 128°) and 2 Cm at 2.52 and 2.62 Å"}, "shortest_distances_of_other_pairs_Å": {"In–In": 3.71, "Cm–Cm": 3.71, "Cm–Sb": 3.71, "In–Cm": 3.75, "In–Sb": 3.75, "Sb–Sb": 3.79}, "lowest_mixture_of_other_formulas": [{"formula": "Cm3SbO7", "space_group": "Cmcm", "share_of_atoms": 0.5, "formation_energy_eV_per_atom": -3.004, "structure_is_by_analogy": true}, {"formula": "CmSbO4", "space_group": "P2_1/c", "share_of_atoms": 0.273, "formation_energy_eV_per_atom": -2.48, "structure_is_by_analogy": true}, {"formula": "In2O3", "space_group": "Ia-3", "share_of_atoms": 0.227, "formation_energy_eV_per_atom": -1.851, "structure_is_from": "the Materials Project"}], "energy_above_that_mixture_meV_per_atom": -23}, "notes_on_the_results": {"notes": ["Through its 6 O, In shares edges with 6 Cm, and corners with 2 In (In–O–In 121°) and 4 Sb. Through its 8 O, Cm1 shares edges with 4 In, 6 Cm and 2 Sb. Through its 8 O, Cm2 shares edges with 2 In, 6 Cm and 4 Sb. Through its 6 O, Sb shares edges with 6 Cm, and corners with 4 In and 2 Sb (Sb–O–Sb 140°).", "The formation energy is relative to tetragonal In, antiferromagnetic distorted double hcp Cm, rhombohedral Sb and O₂ molecules.", "The relaxed crystal is itself among the listed phases, one built by analogy with a form of Gd₂InSbO₇.", "Its opposed Cm moments are equal, as in an antiferromagnet, and it counts as ferrimagnetic only because no symmetry relates their sites.", "The band gap runs from the top of the valence bands at a point near k = (0.62, 0, 0) in the spin of the positive moments to the bottom of the conduction bands at Γ in the other. The least direct gap within one spin lies at Γ. Here k is in the reciprocal axes of the conventional cell."]}, "run_times": {"relaxation_and_ground_state": ["r²SCAN single point, 7 runs (22 atoms, spin-polarised): from 48 s (3×3×3 k-mesh, light settings) to 1.8 min (4×4×4 k-mesh, light settings) on 4 vCPUs (Intel Xeon), summing to 8.3 min.", "r²SCAN single point, 10 runs (spin-polarised): from 11 s (22 atoms, 3×3×3 k-mesh, light settings) to 93 s (22 atoms, 5×5×5 k-mesh) on 16 vCPUs, summing to 8.1 min.", "r²SCAN relaxation (22 atoms, 3×3×3 k-mesh, spin-polarised, 6 steps): 79 s on 16 vCPUs (Intel Xeon).", "r²SCAN single point with band energies, 5 runs (22 atoms, spin-polarised): from 19 s (5×5×5 k-mesh, bands at 15 k-points) to 65 s (5×5×5 k-mesh, bands at 56 k-points) on 16 vCPUs, summing to 3.0 min.", "r²SCAN+SOC single point with band energies, 2 runs (22 atoms, 3×3×3 k-mesh): 80 s (bands at 15 k-points) and 16 min (with a search for the band edges over many further k-points) on 16 vCPUs.", "Together these used 8.6 vCPU-hours."]}}